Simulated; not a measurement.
{"formula": "Sr2Au5Sn2", "space_group": "C2/m", "property": "orbital make-up of the electronic states", "method": {"name": "r²SCAN, with Löwdin's projections of the states", "program": "our DFT code", "known_error": "In our tests on 61 crystals, our DFT code and VASP agreed within 0.05 eV on a centre and 1 point on a share nine times in ten, but another choice of orbitals often changes a share by 10 to 60% of itself, and typically moves a centre by 0.1 eV, or by 0.3 for an early metal's d and 0.7 for a metal's p."}, "notes": ["Our DFT code projects the states on free atoms' orbitals, made orthogonal by Löwdin's method, and our own script averages over energy, so counts and shares are approximate.", "A shell's centre is the mean energy of the middle 80% of its filled states, over all its element's atoms, and its marks are the means around their 10% and 90% points. Its count includes its share of the bonds, so a formally empty shell has one too.", "Energies are from the Fermi level, and states are counted down to −12 eV, or −17 for Sn 5s and Sn 5p. A shell may have gaps between its marks, so its centre is a mean and needn't be a level. Weight in a distant band can pull a mark far out, and the centre too.", "Densities of states are of both spins, and are converged to about 5%, except beside narrow peaks and in dips. Those at the Fermi level are averaged over about 0.1 eV, so beside a steep edge they take in its tail.", "The rest of the states lies in shells that aren't named, such as most elements' outer s, or in no orbital, as between the atoms. Most metals' empty p shells aren't projected on, so their neighbours' counts and shares take in part of that weight.", "The empty d shell of Sr is projected on for the shares, and not for the counts.", "The d shell of Sr is wide enough to take in part of the neighbours' states, so its weight at the Fermi level can be too high.", "These states are calculated without spin–orbit coupling, which would split Au 5d and Sn 5p."], "structure": {"cell": {"a": 14.653, "b": 4.816, "c": 7.257, "beta": 116.78}, "sites": [["Sr", "4i", 0.3382, 0, 0.9272], ["Au", "2a", 0, 0, 0], ["Au", "4i", 0.091, 0, 0.7426], ["Au", "4i", 0.3332, 0, 0.3872], ["Sn", "4i", 0.1353, 0, 0.4089]], "relaxed_in": "r²SCAN", "starting_structure": "a calculated one from the Alexandria database"}, "values": {"filled_shells": {"Au 5d": {"electrons_per_atom": 9.7, "centre_eV": -4.71, "lower_mark_eV": -5.9, "upper_mark_eV": -3.5}, "Sn 5s": {"electrons_per_atom": 1.7, "centre_eV": -7.47, "lower_mark_eV": -9.7, "upper_mark_eV": -1.7}, "Sn 5p": {"electrons_per_atom": 3.1, "centre_eV": -3.38, "lower_mark_eV": -6.3, "upper_mark_eV": -0.5}}, "states_at_the_fermi_level_per_eV_per_atom": 0.39, "mean_states_per_eV_per_atom_in_ranges_from_the_fermi_level": {"−1.5 to 0 eV": 0.34, "−0.3 to 0 eV": 0.42, "0 to 0.3 eV": 0.44, "0 to 1.5 eV": 0.43}, "shares_at_the_fermi_level_percent": {"Sn 5p": 35, "Sr 4d": 23, "Au 5d": 10, "Sn 5s": 4, "the rest": 28}, "states_at_the_fermi_level_per_eV_per_atom_of_its_element": {"Sr 4d": 0.41, "Au 5d": 0.073, "Sn 5s": 0.065, "Sn 5p": 0.62}}, "ground_state": {"method": "r²SCAN", "program": "our DFT code", "energy_above_hull_meV_per_atom": 111, "magnetic_order": "none"}, "notes_on_the_results": {"notes": ["Within 1.5 eV of the Fermi level the density of states, per eV and atom and averaged over about 0.1 eV, is highest (0.49) at +0.75 eV. Within 1.5 eV of the Fermi level it is lowest (0.27) at −1.35 eV."]}, "run_times": {"this_property": ["Our DFT code, r²SCAN single point with density of states, 2 runs (9 atoms, 384 k-points, 2,250-point k-mesh for the density of states): 80 to 98 s each on 16 vCPUs (Intel Xeon).", "Of these, the runs added for the analysis of the shells (methods run: r²SCAN) used 26 vCPU-minutes.", "Of these, the runs added for the analysis of the Fermi level (methods run: r²SCAN) used 21 vCPU-minutes.", "A calculation may also rest on runs that weren't added for it."]}}